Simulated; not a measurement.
{"formula": "MnSc3O7", "space_group": "P2_1", "property": "electric field gradients and quadrupole couplings", "method": {"name": "r²SCAN+U (U = 1.7 eV on Mn)", "program": "dft", "known_error": "In our tests on 74 crystals, none a known magnet or with a U, 83 quadrupole couplings lay typically 10% from the measured ones, but small ones can be far off, and in four salts with nearly degenerate d orbitals Fe's Mössbauer splittings were mostly 1.6 to 3 times too large."}, "notes": ["The gradients are for atoms at rest. Vzz is the tensor's principal value of largest size. A coupling is the size of eQVzz/h, for the isotope's tabulated quadrupole moment Q (Stone, IAEA, INDC(NDS)-0833, 2021). A site's number counts its element's sites in the structure's order.", "The gradients are those of the magnetic state, whose order, uneven filling of the orbitals or slight distortion can give a site a gradient or an asymmetry that the structure's symmetry forbids. Where it makes a site's atoms differ, the largest is given. An NQR line leaves out the hyperfine field of that order, which would split it.", "The remaining notes are on the crystal's structure and ground state.", "In our tests on oxides, the gap in r²SCAN with a U missed measured ones by 0.5 eV on average, and was about as often too wide as too narrow.", "r²SCAN+U can choose the wrong magnetic order, or give one to a crystal that really has none."], "caution": "Some of these results are doubtful; see the notes after them.", "structure": {"cell": {"a": 5.952, "b": 6.881, "c": 6.101, "beta": 110.21}, "sites": [["Mn", "2a", 0.0017, 0, 0.4949], ["Sc", "2a", 0.0029, 0.2623, 0.9621], ["Sc", "2a", 0.4576, 0.7422, 0.5143], ["Sc", "2a", 0.4694, 0.0131, 0.9521], ["O", "2a", 0.0751, 0.7507, 0.4231], ["O", "2a", 0.0813, 0.9719, 0.8251], ["O", "2a", 0.0973, 0.542, 0.8365], ["O", "2a", 0.3127, 0.4504, 0.5408], ["O", "2a", 0.3323, 0.0326, 0.5782], ["O", "2a", 0.3745, 0.2487, 0.1307], ["O", "2a", 0.3832, 0.7866, 0.1568]], "relaxed_in": "r²SCAN+U (U = 1.7 eV on Mn)", "starting_structure": "a calculated one from the Alexandria database"}, "values": {"sites": {"Mn": {"Vzz_1e21_V_per_m2": -2.4, "asymmetry": 0.97, "isotope": "55Mn", "quadrupole_coupling_size_MHz": 19.2, "highest_NQR_line_MHz": 5.09}, "Sc1": {"Vzz_1e21_V_per_m2": 1.58, "asymmetry": 0.79, "Vzz_axis": "at 50° to its shortest bond (to O)", "isotope": "45Sc", "quadrupole_coupling_size_MHz": 8.42, "highest_NQR_line_MHz": 1.68}, "Sc2": {"Vzz_1e21_V_per_m2": -1.65, "asymmetry": 0.15, "Vzz_axis": "towards a neighbouring O", "isotope": "45Sc", "quadrupole_coupling_size_MHz": 8.78, "highest_NQR_line_MHz": 1.88}, "Sc3": {"Vzz_1e21_V_per_m2": 2.59, "asymmetry": 0.73, "Vzz_axis": "at 88° to its shortest bond (to O)", "isotope": "45Sc", "quadrupole_coupling_size_MHz": 13.8, "highest_NQR_line_MHz": 2.78}, "O1": {"Vzz_1e21_V_per_m2": 6.26, "asymmetry": 0.95, "isotope": "17O", "quadrupole_coupling_size_MHz": 3.88, "highest_NQR_line_MHz": 1.03}, "O2": {"Vzz_1e21_V_per_m2": 5.71, "asymmetry": 0.27, "isotope": "17O", "quadrupole_coupling_size_MHz": 3.53, "highest_NQR_line_MHz": 1.04}, "O3": {"Vzz_1e21_V_per_m2": 6.42, "asymmetry": 0.22, "isotope": "17O", "quadrupole_coupling_size_MHz": 3.97, "highest_NQR_line_MHz": 1.18}, "O4": {"Vzz_1e21_V_per_m2": 12.0, "asymmetry": 0.62, "isotope": "17O", "quadrupole_coupling_size_MHz": 7.42, "highest_NQR_line_MHz": 2.09}, "O5": {"Vzz_1e21_V_per_m2": 5.42, "asymmetry": 0.43, "isotope": "17O", "quadrupole_coupling_size_MHz": 3.36, "highest_NQR_line_MHz": 0.973}, "O6": {"Vzz_1e21_V_per_m2": -0.73, "asymmetry": 0.5, "isotope": "17O", "quadrupole_coupling_size_MHz": 0.451, "highest_NQR_line_MHz": 0.13}, "O7": {"Vzz_1e21_V_per_m2": 8.47, "asymmetry": 0.1, "isotope": "17O", "quadrupole_coupling_size_MHz": 5.24, "highest_NQR_line_MHz": 1.57}}}, "ground_state": {"method": "r²SCAN+U", "program": "dft", "energy_above_hull_meV_per_atom": 97, "magnetic_order": "antiferromagnetic"}, "notes_on_the_results": {"notes": ["Where the asymmetry is near 1, Vzz's sign and axis say little.", "The remaining notes are on the crystal's structure and ground state.", "The crystal's relaxation began in space group C222_1 with 22 atoms in the primitive cell, and didn't keep that symmetry.", "Against the structure on which the magnetic orders were first compared, the lowest one's relaxation strains the crystal by up to 1.8% and shifts atoms by up to 0.26 Å."]}, "run_times": {"this_property": ["r²SCAN+U single point with electric field gradients (44 atoms, 90 k-points, spin-polarised): 2.7 min on 16 vCPUs (AMD EPYC)."]}}